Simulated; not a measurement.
{"stack_from_the_bottom_up": "W(110) | 4 atomic planes of Ta(110) | Cu(111)", "subject": "The electrical resistance and the adhesion of a thin crystalline layer between two conductors, as at the floor of a via in a chip's wiring.", "series": ["W(110) | 4 atomic planes of Ta(110) | another conductor (what changes is that conductor, and with it the match of the lattices)", "Cu(111) | 4 atomic planes of Ta(110) | another conductor (what changes is that conductor, and with it the match of the lattices)", "Liners between W(110) and Cu(111) (what changes is the liner, which is one sheet, a film of about 1 nm, or a few such films)"], "method": {"structure": "Plane-wave PAW r²SCAN in our DFT code, at 0 K, with a smooth cutoff centred on 450 eV and no spin–orbit coupling. The slab has 108 atoms and 50 Å², with vacuum beyond it and a dipole correction. Its crystals share one plane lattice, at which each bulk was relaxed along the normal. Each lead's outer planes keep that bulk's spacing, and the upper ones move as one block. The rest was relaxed with 16 k-points in the plane and 0.2 eV of Gaussian smearing, without spin.", "search": "The learned potentials PET-MAD-XS and PET-MAD proposed forms, in 360 relaxations and short anneals. Those varied each crystal's translation and twin, and the number of each lead's atoms at its face (by whole formula units), which come from or go to its bulk. 2 of 2 independent searches ended within 0.01 J/m² of PET-MAD's lowest. r²SCAN relaxed 4 forms, and the lowest that kept both leads' crystals whole is given. The faces, their terminations and orientation, and the repeat were chosen, and not searched. The interfaces were kept sharp, so mixing and reaction weren't tried.", "resistance": "Landauer transmission at zero bias between two semi-infinite perfect crystals, from plane-wave PAW DFT in our DFT code, in r²SCAN, PBEsol, LAK (the meta-GGA of Lebeda, Aschebrock and Kümmel) and PBEsol+SOC (with spin–orbit coupling), all on one structure. The junction's potential comes from a slab of 188 atoms, with about 15 Å or more of each crystal, k-points that span 38 Å or more, a Gaussian smearing of 0.1 eV and no search for lower electronic states. Each crystal's potential comes from a bulk run of its own. The plane waves fade out smoothly around 450 eV in r²SCAN, 360 eV in PBEsol, 570 eV in LAK and 360 eV in PBEsol+SOC. The conductance per area, G, is averaged over the electrons' energies at 300 K, with the atoms at rest, and is summed over 112 inequivalent k-points in r²SCAN, on a fixed mesh of 22×10. With G₁ and G₂ the perfect crystals' ballistic conductances, the specific resistance is 1/G − (1/G₁ + 1/G₂)/2, a formula that takes the arriving electrons' directions to be randomised. 1 fΩ m² is 10⁻¹⁵ Ω m².", "adhesion": "The work of adhesion parts two materials. A bare lead is left with a perfect, pure face, for which any atoms come from or go to its bulk, and a film stays on its other side. Each half keeps the stack's plane lattice, and was shaken and relaxed by r²SCAN, with no search for reconstructions. The energies are single points with 32 k-points and 0.15 eV of smearing, extrapolated to none, each with a search for lower electronic states, which tries other magnetic orders in r²SCAN only. PBEsol and RPBE use r²SCAN's structures, scaled evenly to their own mean volume of the two leads."}, "checks_and_errors": {"resistance": "This method missed its lab check. On sharp joins of 27 pairs of elemental metals, the main method differed from the resistances measured in cold, mostly sputtered multilayers by a factor of 1.8 on average, with 16 too high, and several off by over threefold. A magnet counted by a quarter of the sum of its two spins' resistances. Without the 4 pairs that mix most in those samples the mean factor was 1.6. Where two pairs' measurements differ by over 75%, it ordered them rightly 83% of the time. Through a layer of h-BN it was many orders of magnitude under the one measurement, whose transferred sheet may not have been in clean contact. We found no usable measurement for a conducting liner, a residue or a compound's join. As a second code, SIESTA with TBtrans repeated 88 of our smaller junctions in PBEsol, on the same structures and by the same formula. Of those, 53 had a liner or residue, and 81 were drawn at random. It gave no result on 2 more. It hadn't finished 2 more. Our DFT code's whole resistance differed from SIESTA's by a median 1.9%, and by at most 17%.", "adhesion": "Works of adhesion missed our lab check, on 12 similar pairs, nearly all with Cu. Clean cells at 0 K differed from the measurements, most of which were made hot, by 99% of their size on average (10 too high).", "our_tests_of_these_stacks": "In 12 stacks, longer leads with refined k-points moved the resistance by under 4%, but by 9% through graphene. In eight, denser k-points moved the work by under 1%. Relaxing 4 Å more of each lead moved the work by up to 3%, and the resistance by up to 4% in six joins and by 5, 9 and 21% through three crystalline films. In 11 such stacks drawn at random, a search of twice the effort from another seed found a form over 0.01 J/m² lower once, by 0.08 J/m². The match matters more: Mo(001) | TiN(001) | Mo(001) had about three times the resistance and twice the adhesion with Mo[100] along TiN[110], atom for atom, as with their cube axes aligned, at 8:9 cells.", "limits": "The film has no vacancies or grain boundaries, and its atoms are at rest, so it lacks a real film's own resistivity, and its resistance needn't rise with its thickness. A real liner is often amorphous, off its formula or oxidised. A small repeat has no widely spaced misfit dislocations, and fixes the crystals' orientation and strain."}, "layers_in_r²SCAN": {"lower W": {"crystal": "bcc", "surface_cells": 7, "principal_strains_in_the_plane_percent": [1.1, 0.3], "strain_along_the_normal_percent": -0.6}, "Ta": {"crystal": "bcc", "surface_cells": 7, "principal_strains_in_the_plane_percent": [-3.0, -3.8], "height_from_its_lowest_atom_to_its_highest_A": 7.26, "mean_and_largest_distance_of_an_atom_from_its_crystal's_site_A": [0.02, 0.05], "least_angle_between_its_closest_rows_and_those_of_the_crystal_below_deg": 0}, "upper Cu": {"crystal": "fcc", "surface_cells": 9, "principal_strains_in_the_plane_percent": [2.7, -1.4], "strain_along_the_normal_percent": -0.5, "least_angle_between_its_closest_rows_and_those_of_the_crystal_below_deg": 6}, "atoms_added_to_the_lower_and_the_upper_lead's_perfect_face": [0, 0]}, "resistance": {"by_method": {"r²SCAN": {"specific_resistance_fOhm_m2": 3.6, "conductance_per_fOhm_m2": 0.2134, "perfect_crystal's_ballistic_conductance_per_fOhm_m2": {"lower W": 0.789, "upper Cu": 1.11}, "percent_of_channels_reflected": {"lower W": 73.0, "upper Cu": 80.8}, "percent_that_must_reflect_for_want_of_a_channel_at_the_same_wavevector_of_this_cell": {"lower W": 15.0, "upper Cu": 40.0}, "change_in_the_resistance_on_every_other_k_point_percent": 1.5}, "PBEsol": {"specific_resistance_fOhm_m2": 3.3, "conductance_per_fOhm_m2": 0.2315, "perfect_crystal's_ballistic_conductance_per_fOhm_m2": {"lower W": 0.871, "upper Cu": 1.11}, "percent_of_channels_reflected": {"lower W": 73.4, "upper Cu": 79.2}, "percent_that_must_reflect_for_want_of_a_channel_at_the_same_wavevector_of_this_cell": {"lower W": 16.0, "upper Cu": 34.0}, "change_in_the_resistance_on_every_other_k_point_percent": -5.3}, "LAK": {"specific_resistance_fOhm_m2": 4.61, "conductance_per_fOhm_m2": 0.1726, "perfect_crystal's_ballistic_conductance_per_fOhm_m2": {"lower W": 0.686, "upper Cu": 1.11}, "percent_of_channels_reflected": {"lower W": 74.8, "upper Cu": 84.5}, "percent_that_must_reflect_for_want_of_a_channel_at_the_same_wavevector_of_this_cell": {"lower W": 14.0, "upper Cu": 47.0}, "change_in_the_resistance_on_every_other_k_point_percent": -0.9}, "PBEsol+SOC": {"specific_resistance_fOhm_m2": 3.78, "conductance_per_fOhm_m2": 0.2039, "perfect_crystal's_ballistic_conductance_per_fOhm_m2": {"lower W": 0.736, "upper Cu": 1.11}, "percent_of_channels_reflected": {"lower W": 72.3, "upper Cu": 81.7}, "percent_that_must_reflect_for_want_of_a_channel_at_the_same_wavevector_of_this_cell": {"lower W": 15.0, "upper Cu": 44.0}, "change_in_the_resistance_on_every_other_k_point_percent": -2.4}}, "range_across_methods_as_percent_of_their_mean": 34.5, "what_it_adds_to_a_via_of_10_by_10_nm_in_r²SCAN_ohm": 36.0}, "adhesion": {"lower W | Ta": {"work_of_adhesion_J_m2": {"r²SCAN": 6.39, "PBEsol": 6.49, "RPBE": 5.64}, "work_functions_of_the_parted_faces_in_r²SCAN_eV": {"lower half": 4.8, "upper half": 4.96}}, "Ta | upper Cu": {"work_of_adhesion_J_m2": {"r²SCAN": 3.63, "PBEsol": 3.75, "RPBE": 2.9}, "work_functions_of_the_parted_faces_in_r²SCAN_eV": {"lower half": 4.97, "upper half": 4.83}}}, "other_low_forms": [{"r²SCAN_energy_over_the_given_form_J_m2": 0.018, "r²SCAN_specific_resistance_fOhm_m2": 3.76}], "with_copper_for_comparison": {"Cu(111) | 4 atomic planes of Ta(110) | Cu(111)": {"specific_resistance_fOhm_m2": {"r²SCAN": 1.41, "PBEsol": 1.27, "LAK": 1.63}, "work_of_adhesion_J_m2": {"r²SCAN": 3.49, "PBEsol": 3.61, "RPBE": 2.76}}}, "bonds_and_charges_in_r²SCAN": {"lower W | Ta": {"spacing_of_the_two_first_layers_A": 2.3, "their_ranges_of_heights_A": [0.0, 0.0], "pairs_of_the_two_materials": {"W-Ta": {"shortest_A": 2.8, "within_3.48_A": {"per_nm2": 55.5, "mean_A": 3.01}}}, "atoms_at_the_interface": {"lower W": {"W": {"atoms": 7, "mean_bader_charge_e": -0.22}}, "Ta": {"Ta": {"atoms": 7, "mean_bader_charge_e": 0.23}}}}, "Ta | upper Cu": {"spacing_of_the_two_first_layers_A": 2.31, "their_ranges_of_heights_A": [0.02, 0.09], "pairs_of_the_two_materials": {"Ta-Cu": {"shortest_A": 2.69, "within_3.32_A": {"per_nm2": 47.6, "mean_A": 2.82}}}, "atoms_at_the_interface": {"Ta": {"Ta": {"atoms": 7, "mean_bader_charge_e": 0.22}}, "upper Cu": {"Cu": {"atoms": 9, "mean_bader_charge_e": -0.21}}}}, "the leads' deeper relaxed planes": {"lower W": {"W": {"atoms": 14, "mean_bader_charge_e": 0.0}}, "upper Cu": {"Cu": {"atoms": 18, "mean_bader_charge_e": 0.0}}}, "net_bader_charge_e_per_nm2": {"lower W": -3.1, "Ta": 7.0, "upper Cu": -3.9}}, "structure": {"about": "The relaxed slab. Its first 14 atoms and its next 18 are perfect crystal, which the lower and the upper lead continue.", "cell_A": [[4.4966, 0.0, 0.0], [-2.2483, 11.2184, 0.0], [0.0, 0.0, 42.0]], "atoms_A": [["W", 2.248, 4.808, 8.728], ["W", 0.0, 3.205, 8.728], ["W", 2.248, 1.603, 8.728], ["W", 0.0, 0.0, 8.728], ["W", 0.0, 9.616, 8.728], ["W", 2.248, 8.013, 8.728], ["W", 0.0, 6.411, 8.728], ["W", 2.248, 3.205, 6.5], ["W", 0.0, 1.603, 6.5], ["W", 2.248, 0.0, 6.5], ["W", 2.248, 9.616, 6.5], ["W", 0.0, 8.013, 6.5], ["W", 2.248, 6.411, 6.5], ["W", 0.0, 4.808, 6.5], ["Cu", -1.026, 9.109, 33.442], ["Cu", 1.223, 7.862, 33.442], ["Cu", -1.026, 6.616, 33.442], ["Cu", 1.223, 5.369, 33.442], ["Cu", 3.471, 4.123, 33.442], ["Cu", 1.223, 2.876, 33.442], ["Cu", 3.471, 1.63, 33.442], ["Cu", 1.223, 0.383, 33.442], ["Cu", 1.223, 10.355, 33.442], ["Cu", 2.019, 9.109, 35.496], ["Cu", -0.23, 7.862, 35.496], ["Cu", 2.019, 6.616, 35.496], ["Cu", -0.23, 5.369, 35.496], ["Cu", 2.019, 4.123, 35.496], ["Cu", -0.23, 2.876, 35.496], ["Cu", 2.019, 1.63, 35.496], ["Cu", 4.267, 0.383, 35.496], ["Cu", -0.23, 10.355, 35.496], ["W", 2.248, 9.616, 15.393], ["W", 0.0, 8.013, 15.394], ["W", 2.248, 6.411, 15.393], ["W", 0.0, 4.808, 15.393], ["W", 2.248, 3.205, 15.393], ["W", 0.0, 1.602, 15.394], ["W", 2.248, 0.0, 15.393], ["W", 2.248, 8.013, 13.18], ["W", 0.0, 6.411, 13.18], ["W", 2.248, 4.808, 13.18], ["W", 0.0, 3.205, 13.18], ["W", 2.248, 1.603, 13.18], ["W", 0.0, 0.0, 13.18], ["W", 0.0, 9.616, 13.18], ["W", 2.248, 6.411, 10.96], ["W", 0.0, 4.808, 10.96], ["W", 2.248, 3.205, 10.96], ["W", 0.0, 1.603, 10.96], ["W", 2.248, 0.0, 10.96], ["W", 2.248, 9.616, 10.96], ["W", 0.0, 8.013, 10.96], ["Ta", 2.248, 1.603, 17.694], ["Ta", 0.0, 0.001, 17.694], ["Ta", 0.0, 9.616, 17.694], ["Ta", 2.249, 8.013, 17.693], ["Ta", 0.0, 6.411, 17.693], ["Ta", 2.249, 4.808, 17.694], ["Ta", 0.0, 3.206, 17.694], ["Ta", 2.248, 3.205, 20.12], ["Ta", 0.0, 1.603, 20.122], ["Ta", 2.249, 0.001, 20.12], ["Ta", 2.248, 9.617, 20.119], ["Ta", 0.0, 8.014, 20.12], ["Ta", 2.249, 6.411, 20.12], ["Ta", 0.0, 4.808, 20.119], ["Ta", 2.246, 4.804, 22.521], ["Ta", 0.008, 3.204, 22.523], ["Ta", 2.26, 1.602, 22.525], ["Ta", 0.007, 0.0, 22.524], ["Ta", -0.002, 9.618, 22.521], ["Ta", 2.239, 8.014, 22.519], ["Ta", -0.01, 6.408, 22.519], ["Ta", 2.208, 6.409, 24.936], ["Ta", -0.009, 4.804, 24.957], ["Ta", 2.278, 3.203, 24.956], ["Ta", 0.045, 1.601, 24.946], ["Ta", 2.276, 0.0, 24.958], ["Ta", 2.237, 9.619, 24.958], ["Ta", -0.041, 8.016, 24.936], ["Cu", -0.992, 9.092, 27.268], ["Cu", 1.381, 7.847, 27.207], ["Cu", -0.87, 6.594, 27.209], ["Cu", 1.248, 5.351, 27.271], ["Cu", 3.318, 4.114, 27.299], ["Cu", 0.921, 2.87, 27.256], ["Cu", 3.113, 1.611, 27.224], ["Cu", 0.927, 0.352, 27.259], ["Cu", 1.078, 10.328, 27.3], ["Cu", 1.935, 9.106, 29.333], ["Cu", -0.273, 7.852, 29.317], ["Cu", 1.974, 6.602, 29.318], ["Cu", -0.318, 5.346, 29.335], ["Cu", 1.868, 4.091, 29.353], ["Cu", -0.424, 2.85, 29.349], ["Cu", 1.811, 1.618, 29.337], ["Cu", 4.075, 0.386, 29.348], ["Cu", -0.376, 10.362, 29.351], ["Cu", 0.444, 9.102, 31.389], ["Cu", 2.706, 7.853, 31.383], ["Cu", 0.457, 6.604, 31.383], ["Cu", 2.692, 5.355, 31.39], ["Cu", 0.426, 4.106, 31.402], ["Cu", 2.664, 2.861, 31.406], ["Cu", 0.413, 1.62, 31.404], ["Cu", 2.663, 0.378, 31.404], ["Cu", -1.822, 10.351, 31.4]]}, "run_times": ["r²SCAN relaxation of a bulk crystal, in our DFT code, 3 runs (1 atoms): 5 s each on 8 vCPUs (AMD EPYC).", "r²SCAN relaxation of the bulk crystals on their common plane lattice, in our DFT code (1 atoms): 55 s on 16 vCPUs (Intel Xeon 6975P-C).", "search for the stack's forms with the learned potentials PET-MAD-XS and PET-MAD, 2 runs (108 atoms): 444 to 679 s each on 16 vCPUs (AMD EPYC).", "r²SCAN relaxation of the stack, in our DFT code, 4 runs (106 to 108 atoms): 1,375 to 1,829 s each on 16 vCPUs (Intel Xeon, Intel Xeon Platinum 8375C).", "r²SCAN single point of a strained bulk crystal, in our DFT code (1 atoms): 60 s on 16 vCPUs (Intel Xeon).", "r²SCAN single point, in our DFT code, 2 runs (108 atoms): 94 to 98 s each on one H100.", "r²SCAN relaxation of one of the parted halves, in our DFT code, 4 runs (35 to 73 atoms): 71 to 574 s each on 16 vCPUs (Intel Xeon, Intel Xeon 6975P-C).", "r²SCAN single point, in our DFT code, 4 runs (35 to 73 atoms): 544 to 3,073 s each on 16 vCPUs (AMD EPYC, Intel Xeon, Intel Xeon 6975P-C).", "PBEsol relaxation of a bulk crystal, in our DFT code, 2 runs (1 atoms): 4 to 5 s each on 8 vCPUs (AMD EPYC).", "PBEsol single point, in our DFT code, 4 runs (35 to 73 atoms): 316 to 1,760 s each on 16 vCPUs (Intel Xeon, Intel Xeon 6975P-C).", "RPBE relaxation of a bulk crystal, in our DFT code, 2 runs (1 atoms): 5 s each on 8 vCPUs (AMD EPYC).", "RPBE single point, in our DFT code, 4 runs (35 to 73 atoms): 414 to 1,855 s each on 16 vCPUs (Intel Xeon, Intel Xeon 6975P-C).", "PBEsol single point, in our DFT code (108 atoms): 53 s on one H100.", "RPBE single point, in our DFT code (108 atoms): 57 s on one H100.", "r²SCAN transmission in our DFT code, 2 runs (188 atoms): 104 to 116 s each on one H100.", "PBEsol transmission in our DFT code (188 atoms): 85 s on one H100.", "LAK transmission in our DFT code (188 atoms): 129 s on one H100.", "PBEsol+SOC transmission in our DFT code (188 atoms): 413 s on one H100."]}